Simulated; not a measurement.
{"formula": "Tl3BiSn2Te6", "space_group": "C2/m", "property": "Mössbauer parameters", "of": {"nucleus": "119Sn"}, "method": {"name": "r²SCAN+rVV10", "program": "dft", "known_error": "In our tests its isomer shifts missed 27 measured ones by 0.12 mm/s on average, and its splittings were typically a quarter off, and too large for tin(II)."}, "notes": ["The parameters are for atoms at rest. Velocities are for the γ ray of 23.87 keV. The splitting has the sign of eQVzz, for the excited level's tabulated quadrupole moment Q of −132 mb (Stone, IAEA, INDC(NDS)-0833, 2021).", "The isomer shift is against CaSnO₃ or SnO₂, from the density at the nucleus by a straight line that is fitted to the measured shifts of 27 sites. How well it ranks similar crystals hasn't been tested.", "Spin–orbit coupling is left out, which can move the gradients at and beside Tl, Bi, Sn and Te. In our tests it moved some heavy elements' by next to nothing, and Bi's in Bi₂Se₃ by over half."], "structure": {"cell": {"a": 20.132, "b": 4.41, "c": 9.36, "beta": 107.56}, "sites": [["Tl", "2a", 0, 0, 0], ["Tl", "4i", 0.3357, 0, 0.6663], ["Bi", "2c", 0, 0, 0.5], ["Sn", "4i", 0.3305, 0, 0.1623], ["Te", "4i", 0.1644, 0, 0.6029], ["Te", "4i", 0.1711, 0, 0.0708], ["Te", "4i", 0.4912, 0, 0.2573]], "relaxed_in": "r²SCAN+rVV10", "starting_structure": "a calculated one from the Alexandria database"}, "values": {"sites": {"Sn": {"isomer_shift_mm_per_s": 2.87, "quadrupole_splitting_mm_per_s": -0.1, "Vzz_1e21_V_per_m2": 1.17, "asymmetry": 0.69, "Vzz_axis": "at 74° to its shortest bond (to Te)"}}}, "ground_state": {"method": "r²SCAN+rVV10", "program": "dft", "energy_above_hull_meV_per_atom": 22, "magnetic_order": "none"}, "notes_on_the_results": {"notes": ["By Löwdin's projections, Sn's valence shell holds 1.71 s and 2.08 p electrons, of which the p orbital along the axis of Vzz holds 0.68 electrons, and the two across it 0.70 each on average. These counts move charge from anions to cations, so they compare only between sites with like neighbours, and to about 0.03 electron. In our tests an imbalance of under 0.2 electron followed the gradient poorly. In a few test crystals an s electron was worth about +3.6 mm/s of shift, and a p electron −0.4."]}, "run_times": {"this_property": ["r²SCAN+rVV10 single point with electric field gradients, 2 runs (12 atoms): 30 s (240 k-points) and 46 s (525 k-points) on 16 vCPUs (Intel Xeon).", "r²SCAN+rVV10 single point (12 atoms, 240 k-points): 32 s on 16 vCPUs (Intel Xeon).", "Together these used 29 vCPU-minutes."]}}